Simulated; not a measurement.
{"formula": "Hf(HPO4)2·H2O", "space_group": "P2_1/c", "property": "point defect", "of": {"defect": "N on O's site", "site": ["O", "4e", 0.2719, 0.722, 0.7658]}, "method": {"name": "r²SCAN+rVV10 supercell at one k-point, searched from several starting structures in PBEsol, corrected for its size, and set against HSE06's band edges", "program": "VASP 6.6.1, with our DFT code for the band edges and the permittivity, and pydefect 0.10.1 for the correction", "known_error": "Twenty-four acceptors' levels were 0.26 eV from measured ones on average, and mostly too deep; formation energies were 0.5 eV off for Schottky and Frenkel pairs, nearly all in halides, and a like calculation of neutral oxygen vacancies was 0.8 eV off."}, "notes": ["Only the nearest neighbours are listed, so longer bonds may be left out.", "The remaining notes are on the crystal's structure and ground state.", "The gap in r²SCAN+rVV10 is typically 20 to 30% too narrow, by our tests."], "caution": "Some of these results are doubtful; see the notes after them.", "values": {"stable_charges": null, "transition_levels": null, "formation_energy_with_fermi_level_at_valence_band_top_eV": null, "formation_energy_with_fermi_level_in_mid_gap_eV": null}, "structure": {"cell": {"a": 8.872, "b": 5.125, "c": 16.065, "beta": 111.76}, "sites": [["Hf", "4e", 0.2412, 0.2498, 0.4892], ["H", "4e", 0.16, 0.1012, 0.2437], ["H", "4e", 0.2073, 0.6189, 0.2508], ["H", "4e", 0.3251, 0.77, 0.3305], ["H", "4e", 0.4286, 0.7416, 0.7302], ["P", "4e", -0.0057, 0.7502, 0.3845], ["P", "4e", 0.4779, 0.757, 0.6074], ["O", "4e", 0.0476, 0.0296, 0.9112], ["O", "4e", 0.0933, 0.2416, 0.7207], ["O", "4e", 0.1243, 0.1554, 0.5737], ["O", "4e", 0.138, 0.5642, 0.9068], ["O", "4e", 0.2719, 0.722, 0.7658], ["O", "4e", 0.3336, 0.5785, 0.5622], ["O", "4e", 0.3704, 0.1668, 0.908], ["O", "4e", 0.437, 0.0377, 0.5737], ["O", "4e", 0.4769, 0.2459, 0.7893]], "relaxed_in": "r²SCAN+rVV10", "starting_structure": "a calculated one from the Materials Project"}, "ground_state": {"method": "r²SCAN+rVV10", "program": "our DFT code", "energy_above_hull_meV_per_atom": 0, "magnetic_order": "none"}, "notes_on_the_results": {"notes": ["Charges from +1 to −1 were calculated, in a supercell of 128 atoms whose images lie 10.2 Å apart. There, at one mean-value k-point, away from Γ, VASP relaxed eleven defect structures with PBEsol, and then, with r²SCAN+rVV10, the best at each charge that the defect held. A relaxation stops, often at its first step in the second functional, once it is predicted to gain under 4 meV more in the first or 8 meV in the second, and that gain is counted. One that runs out of steps may have up to 50 meV left. The size correction (after Kumagai and Oba) uses a static permittivity of 5.3 to 7.5 by axis. Of three sites it is on the one that is lowest at a charge of −1, by 1.64 and 2.68 eV in PBEsol. Its other charges were started only there, and on another site its levels may differ. Of the nine sites that O has, only three were calculated.", "The band edges are HSE06's, by our DFT code, 7.7 eV apart. Aligned by the mean electrostatic potential, HSE06's valence-band top lies 0.85 eV below r²SCAN+rVV10's, and its conduction-band bottom 0.52 eV above r²SCAN+rVV10's, whose gap is 6.31 eV with the supercell's settings. These values leave out spin–orbit coupling, which narrows the ground state's gap by 0.05 eV. Unless it is said below, a deep level stays put while those edges move, so its depth changes by that edge's shift.", "The defect's levels aren't settled, since at a charge of +1 and 0 a run didn't finish or didn't settle.", "The study goes on without counting those runs of the defect, so none of the numbers below is settled. As the Fermi level rises through the gap, the defect's charge goes from +1 to −1. (+1/−1) lies 1.89 eV above the valence-band top and 5.79 eV below the conduction-band bottom. It takes more than one electron at once (negative U), and there the charge 0 lies 0.29 eV higher. A missing state could only deepen the acceptor level.", "At a charge of −1, it has 4 H at 1.02 to 1.08 Å, where O had 2 H at 0.97 Å, and 2 H atoms have moved 0.6 to 0.7 Å towards the defect's site. At a charge of +1, it has 2 H at 1.03 Å, where O had 2 H at 0.97 Å, and lies 1.3 Å off the site, and 2 H atoms have moved 0.9 to 1.0 Å off their sites.", "Formation energy, not settled: 0.82 eV with the Fermi level in mid-gap (0.89 eV at the valence-band top and −3.01 eV at the conduction-band bottom), under the conditions of growth that favour the defect most, with chemical potentials, counted from the elements at 0 K, of −1.03 eV for N and −1.87 eV for O, in equilibrium with H₂ gas at 1000 K and 1 bar, N₂ gas at 1000 K and 1 bar and solid HfP₂O₇ from the Materials Project. Where the energy is below zero, the defect would form until it had moved the Fermi level.", "At a charge of 0 the defect can capture an electron from the conduction-band bottom, which frees 6.08 eV. Its luminescence isn't settled, since its levels aren't, so these numbers are only for information. The atoms then move, by 1.8 amu^½ Å in mass-weighted distance, and give 0.78 eV to phonons, so the emission peaks at 5.30 eV. Of that relaxation, 0.35 eV is the correction for the cell's size, mostly for the ions' polarisation beyond it. The motion and its forces are only those within the cell. By the forces that set off that motion, the phonons' mean energy is 125 meV, and so the Huang–Rhys factor is 6.2. That makes the band 0.74 eV wide at half its height in the cold, and 0.74 eV at 300 K. The two states' parabolas cross 9.0 eV up, which is the classical barrier to capture without light. Any error in HSE06's gap passes into these energies. This capture is at the level (0/−1), 1.59 eV above the valence-band top and 6.08 eV below the conduction-band bottom. That isn't among the levels above, since the state at a charge of 0 misses being stable by 0.29 eV where it comes nearest. In that state, with one unpaired electron and 55% of the atoms' spin on two O, it has 4 H at 1.03 Å, where O had 2 H at 0.97 Å, and 2 H atoms have moved 0.7 to 0.8 Å towards the defect's site.", "At a charge of +1 and 0 at least one starting structure didn't settle, or rearranged the whole cell, and is left out. Not every starting structure settled in the search for a distortion that traps a hole at a charge of −1, so a lower state at a charge of 0 may have been missed.", "These further numbers aren't settled. At a charge of 0 the search for a trapped hole found one that is bound by 2.45 eV, but without the hole that structure relaxes in PBEsol to 0.14 eV below the counted one at −1. The distortion that traps the hole costs 1.53 eV, so that its light would peak at 3.70 eV."]}, "run_times": {"this_property": ["Our DFT code, r²SCAN single point, 2 runs (64 atoms): 12 s (18 k-points) and 21 s (60 k-points) on 16 vCPUs (AMD EPYC).", "Our DFT code, r²SCAN single point with band energies, 3 runs (64 atoms): from 10 s (30 k-points, bands at 4 k-points) to 25 s (18 k-points, bands at 21 k-points) on 16 vCPUs (AMD EPYC), summing to 55 s.", "Our DFT code, HSE06 single point with band energies (64 atoms, 8 k-points, bands at 1 k-point): 4.8 min on 16 vCPUs (AMD EPYC).", "Our DFT code, r²SCAN DFPT Γ-point phonons, permittivity and Born charges with their ground state (64 atoms, 18 k-points): 85 min on 16 vCPUs (AMD EPYC).", "pydefect, finite-size charge corrections, 20 runs: 2 to 4 s each on 4 vCPUs, summing to 55 s.", "Its runs, timed or not, include those on the perfect crystal, and any on an element, but not those behind its hull of competing phases."]}}